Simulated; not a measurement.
{"series": "XPS lines: the dangling bond left at site 107 in a stack of SiO₂ on relaxed Si₀.₅Ge₀.₅(001), and in stacks of the same bonding, by the channel's share of Ge", "what_changes": "the channel's share of Ge. The atom with the hole differs too, as each member says", "about": "These values are gathered from the members' own records, and the series may have further members that aren't given here. A pair of members is compared in the methods that have both. The methods disagree on it if two put it in opposite orders, each by more than any stated margin, and it's otherwise too close to tell if one is within that margin. Signs are counted likewise. A percentage is null where the mean size is within the margin. Agreement between methods doesn't show that they're right.", "quantities": [{"quantity": "the change that the defect makes in an atom's Ge 2p binding energy, in eV, with the defect in charge −1", "methods_and_checks": [{"for": ["25%: a dangling bond on Ge, backed by two Si and one Ge (built at H107), 1.0 Å into the Si₀.₇₅Ge₀.₂₅ from interface 1: Ge100, 0.0 Å from the defect's centre, with bonds to two Si and one Ge"], "about": "XPS binding energies by ΔSCF in VASP 6.6.1, with plane waves to 420 eV and PAW potentials, in the screened hybrid HSE06, the meta-GGA r²SCAN and the GGA PBEsol, each self-consistent. A binding energy is the total energy with one core electron taken from one atom, less the ground state's, with the atoms held. The valence electrons relax about the hole. The hole is spherical and has no spin, and the other core electrons are frozen, so there are no multiplets, spin–orbit splittings, satellites or widths. The structures were relaxed beforehand in our DFT code's HSE06. The runs have the one k-point (¼, ¼, ¼). The electron leaves the cell, and the hole's periodic images are removed by this study's own solution of Komsa and Pasquarello's model, with the layers' calculated optical permittivities. That leaves a lone hole at its nearest interface, with the thick layer on each side going on for ever, and with any layer of under 8.5 Å between them as it is. No layer has free carriers. The defect has the lowest form that a search found near its site, from starts that were built by rule or proposed by learned potentials. It's named as it was built, and its bonds show what it became. Only a few of the added and near atoms have a hole. Most near ones were picked for a bond to an added atom or for the largest change of their potential in our DFT code, so they aren't typical. Each charge has the spin that a search for lower electronic states found in our DFT code, and keeps it with the hole. Of the charges that stayed at the defect, those given are up to three that HSE06 has lowest as the Fermi level crosses the gap of Si₀.₇₅Ge₀.₂₅, with the one at its top, and the neutral one of a bare O vacancy. None under −4 was tried, and those over +4 only for some impurities and added protons. The defect's own images are removed by that model too, with static permittivities, and its cell is lined up with the clean stack at the far atoms. Each binding energy is calculated as a difference from the same line in a gas. A shift uses no measured value. The valence edge of Si₀.₇₅Ge₀.₂₅ is its bulk's, at the layer's middle in the clean stack, in each functional's own bands, and a crystal's includes spin–orbit coupling. Its distance from this cell's last filled level is our DFT code's, with r²SCAN's for PBEsol. A measurement from the Fermi level is higher by that level's height over the edge. Against measurements, this study's HSE06 values (r²SCAN's at metals) were off on average by 0.32 eV (28.4%) in 55 shifts of atoms at interfaces or defects (with the right sign in 50 of the 51 of 0.3 eV or more), 0.33 eV (12.1%) in 16 shifts between layers (with the right sign in 16 of the 16 of 0.3 eV or more) and 0.42 eV (42% of a typical shift of 1 eV) in 38 lines counted from another element's or from a metal's Fermi level. Our marks are 25% with nine right signs in ten for each of the first two groups, and 0.5 eV for the third. By those, the first misses. Without GeO₂'s values, whose miss led us to change Ge's PAW file, the first group was 0.29 eV (26.6%) off, and the first misses. 49 more measured values have no calculated one. A measured peak's assignment to a bonding is itself often inferred, and some were measured on another shell, as Ga's and Ge's 3d. Of the shifts in the first two groups, Ge's 5 were 0.70 eV (39%) off, too small. As a test of the frozen core, HSE06's shifts between gas molecules were set against all-electron ΔSCF in PySCF: Ge 2p was, on average over 4 shifts, 0.04 eV (1%) too large. Each value is one atom's, in one small model, and atoms of one bonding differ by a few tenths of an eV in a glass. The core is frozen but for the hole."}, {"for": ["50%: a dangling bond on Ge, backed by two Si and one Ge (built at H107), 1.0 Å into the Si₀.₅Ge₀.₅ from interface 1: Ge100, 0.0 Å from the defect's centre, with bonds to two Si and one Ge"], "about": "XPS binding energies by ΔSCF in VASP 6.6.1, with plane waves to 420 eV and PAW potentials, in the screened hybrid HSE06, the meta-GGA r²SCAN and the GGA PBEsol, each self-consistent. A binding energy is the total energy with one core electron taken from one atom, less the ground state's, with the atoms held. The valence electrons relax about the hole. The hole is spherical and has no spin, and the other core electrons are frozen, so there are no multiplets, spin–orbit splittings, satellites or widths. The structures were relaxed beforehand in our DFT code's HSE06. The runs have the one k-point (¼, ¼, ¼). The electron leaves the cell, and the hole's periodic images are removed by this study's own solution of Komsa and Pasquarello's model, with the layers' calculated optical permittivities. That leaves a lone hole at its nearest interface, with the thick layer on each side going on for ever, and with any layer of under 8.5 Å between them as it is. No layer has free carriers. The defect has the lowest form that a search found near its site, from starts that were built by rule or proposed by learned potentials. It's named as it was built, and its bonds show what it became. Only a few of the added and near atoms have a hole. Most near ones were picked for a bond to an added atom or for the largest change of their potential in our DFT code, so they aren't typical. Each charge has the spin that a search for lower electronic states found in our DFT code, and keeps it with the hole. Of the charges that stayed at the defect, those given are up to three that HSE06 has lowest as the Fermi level crosses the gap of Si₀.₅Ge₀.₅, with the one at its top, and the neutral one of a bare O vacancy. None under −4 was tried, and those over +4 only for some impurities and added protons. The defect's own images are removed by that model too, with static permittivities, and its cell is lined up with the clean stack at the far atoms. Each binding energy is calculated as a difference from the same line in a gas. A shift uses no measured value. The valence edge of Si₀.₅Ge₀.₅ is its bulk's, at the layer's middle in the clean stack, in each functional's own bands, and a crystal's includes spin–orbit coupling. Its distance from this cell's last filled level is our DFT code's, with r²SCAN's for PBEsol. A measurement from the Fermi level is higher by that level's height over the edge. Against measurements, this study's HSE06 values (r²SCAN's at metals) were off on average by 0.32 eV (28.4%) in 55 shifts of atoms at interfaces or defects (with the right sign in 50 of the 51 of 0.3 eV or more), 0.33 eV (12.1%) in 16 shifts between layers (with the right sign in 16 of the 16 of 0.3 eV or more) and 0.42 eV (42% of a typical shift of 1 eV) in 38 lines counted from another element's or from a metal's Fermi level. Our marks are 25% with nine right signs in ten for each of the first two groups, and 0.5 eV for the third. By those, the first misses. Without GeO₂'s values, whose miss led us to change Ge's PAW file, the first group was 0.29 eV (26.6%) off, and the first misses. 49 more measured values have no calculated one. A measured peak's assignment to a bonding is itself often inferred, and some were measured on another shell, as Ga's and Ge's 3d. Of the shifts in the first two groups, Ge's 5 were 0.70 eV (39%) off, too small. As a test of the frozen core, HSE06's shifts between gas molecules were set against all-electron ΔSCF in PySCF: Ge 2p was, on average over 4 shifts, 0.04 eV (1%) too large. Each value is one atom's, in one small model, and atoms of one bonding differ by a few tenths of an eV in a glass. The core is frozen but for the hole."}, {"for": ["75%: a dangling bond on Ge, backed by two Si and one Ge (built at H107), 0.9 Å into the Si₀.₂₅Ge₀.₇₅ from interface 1: Ge100, 0.0 Å from the defect's centre, with bonds to two Si and one Ge"], "about": "XPS binding energies by ΔSCF in VASP 6.6.1, with plane waves to 420 eV and PAW potentials, in the screened hybrid HSE06, the meta-GGA r²SCAN and the GGA PBEsol, each self-consistent. A binding energy is the total energy with one core electron taken from one atom, less the ground state's, with the atoms held. The valence electrons relax about the hole. The hole is spherical and has no spin, and the other core electrons are frozen, so there are no multiplets, spin–orbit splittings, satellites or widths. The structures were relaxed beforehand in our DFT code's HSE06. The runs have the one k-point (¼, ¼, ¼). The electron leaves the cell, and the hole's periodic images are removed by this study's own solution of Komsa and Pasquarello's model, with the layers' calculated optical permittivities. That leaves a lone hole at its nearest interface, with the thick layer on each side going on for ever, and with any layer of under 8.5 Å between them as it is. No layer has free carriers. The defect has the lowest form that a search found near its site, from starts that were built by rule or proposed by learned potentials. It's named as it was built, and its bonds show what it became. Only a few of the added and near atoms have a hole. Most near ones were picked for a bond to an added atom or for the largest change of their potential in our DFT code, so they aren't typical. Each charge has the spin that a search for lower electronic states found in our DFT code, and keeps it with the hole. Of the charges that stayed at the defect, those given are up to three that HSE06 has lowest as the Fermi level crosses the gap of Si₀.₂₅Ge₀.₇₅, with the one at its top, and the neutral one of a bare O vacancy. None under −4 was tried, and those over +4 only for some impurities and added protons. The defect's own images are removed by that model too, with static permittivities, and its cell is lined up with the clean stack at the far atoms. Each binding energy is calculated as a difference from the same line in a gas. A shift uses no measured value. The valence edge of Si₀.₂₅Ge₀.₇₅ is its bulk's, at the layer's middle in the clean stack, in each functional's own bands, and a crystal's includes spin–orbit coupling. Its distance from this cell's last filled level is our DFT code's, with r²SCAN's for PBEsol. A measurement from the Fermi level is higher by that level's height over the edge. Against measurements, this study's HSE06 values (r²SCAN's at metals) were off on average by 0.32 eV (28.4%) in 55 shifts of atoms at interfaces or defects (with the right sign in 50 of the 51 of 0.3 eV or more), 0.33 eV (12.1%) in 16 shifts between layers (with the right sign in 16 of the 16 of 0.3 eV or more) and 0.42 eV (42% of a typical shift of 1 eV) in 38 lines counted from another element's or from a metal's Fermi level. Our marks are 25% with nine right signs in ten for each of the first two groups, and 0.5 eV for the third. By those, the first misses. Without GeO₂'s values, whose miss led us to change Ge's PAW file, the first group was 0.29 eV (26.6%) off, and the first misses. 49 more measured values have no calculated one. A measured peak's assignment to a bonding is itself often inferred, and some were measured on another shell, as Ga's and Ge's 3d. Of the shifts in the first two groups, Ge's 5 were 0.70 eV (39%) off, too small. As a test of the frozen core, HSE06's shifts between gas molecules were set against all-electron ΔSCF in PySCF: Ge 2p was, on average over 4 shifts, 0.04 eV (1%) too large. Each value is one atom's, in one small model, and atoms of one bonding differ by a few tenths of an eV in a glass. The core is frozen but for the hole."}], "members": [{"member": "25%: a dangling bond on Ge, backed by two Si and one Ge (built at H107), 1.0 Å into the Si₀.₇₅Ge₀.₂₅ from interface 1: Ge100, 0.0 Å from the defect's centre, with bonds to two Si and one Ge", "HSE06": -1.34, "r²SCAN": -1.33, "PBEsol": -1.13}, {"member": "50%: a dangling bond on Ge, backed by two Si and one Ge (built at H107), 1.0 Å into the Si₀.₅Ge₀.₅ from interface 1: Ge100, 0.0 Å from the defect's centre, with bonds to two Si and one Ge", "HSE06": -1.31, "r²SCAN": -1.3, "PBEsol": -1.1}, {"member": "75%: a dangling bond on Ge, backed by two Si and one Ge (built at H107), 0.9 Å into the Si₀.₂₅Ge₀.₇₅ from interface 1: Ge100, 0.0 Å from the defect's centre, with bonds to two Si and one Ge", "HSE06": -1.28, "r²SCAN": -1.27, "PBEsol": -1.07}], "agreement": {"margin": 0.1, "all methods": {"on_each_member's_sign": {"agree": 3, "disagree": 0}, "on_each_pair's_order": {"agree": 0, "disagree": 0, "too_close_to_tell": 3}}, "r²SCAN against HSE06": {"on_each_member's_sign": {"agree": 3, "disagree": 0}, "on_each_pair's_order": {"agree": 0, "disagree": 0, "too_close_to_tell": 3}, "mean_difference": 0.01, "mean_absolute_difference_as_percent_of_the_mean_size": 0.8, "mean_absolute_difference_in_changes_between_members_as_percent_of_their_mean_size": null}, "PBEsol against HSE06": {"on_each_member's_sign": {"agree": 3, "disagree": 0}, "on_each_pair's_order": {"agree": 0, "disagree": 0, "too_close_to_tell": 3}, "mean_difference": 0.21, "mean_absolute_difference_as_percent_of_the_mean_size": 16.0, "mean_absolute_difference_in_changes_between_members_as_percent_of_their_mean_size": null}}}, {"quantity": "the change that the defect makes in an atom's O 1s binding energy, in eV, with the defect in charge −1", "methods_and_checks": [{"for": ["25%: a dangling bond on Ge, backed by two Si and one Ge (built at H107), 1.0 Å into the Si₀.₇₅Ge₀.₂₅ from interface 1: O195, 3.0 Å from the defect's centre, with bonds to two Si"], "about": "XPS binding energies by ΔSCF in VASP 6.6.1, with plane waves to 420 eV and PAW potentials, in the screened hybrid HSE06, the meta-GGA r²SCAN and the GGA PBEsol, each self-consistent. A binding energy is the total energy with one core electron taken from one atom, less the ground state's, with the atoms held. The valence electrons relax about the hole. The hole is spherical and has no spin, and the other core electrons are frozen, so there are no multiplets, spin–orbit splittings, satellites or widths. The structures were relaxed beforehand in our DFT code's HSE06. The runs have the one k-point (¼, ¼, ¼). The electron leaves the cell, and the hole's periodic images are removed by this study's own solution of Komsa and Pasquarello's model, with the layers' calculated optical permittivities. That leaves a lone hole at its nearest interface, with the thick layer on each side going on for ever, and with any layer of under 8.5 Å between them as it is. No layer has free carriers. The defect has the lowest form that a search found near its site, from starts that were built by rule or proposed by learned potentials. It's named as it was built, and its bonds show what it became. Only a few of the added and near atoms have a hole. Most near ones were picked for a bond to an added atom or for the largest change of their potential in our DFT code, so they aren't typical. Each charge has the spin that a search for lower electronic states found in our DFT code, and keeps it with the hole. Of the charges that stayed at the defect, those given are up to three that HSE06 has lowest as the Fermi level crosses the gap of Si₀.₇₅Ge₀.₂₅, with the one at its top, and the neutral one of a bare O vacancy. None under −4 was tried, and those over +4 only for some impurities and added protons. The defect's own images are removed by that model too, with static permittivities, and its cell is lined up with the clean stack at the far atoms. Each binding energy is calculated as a difference from the same line in a gas, and put on an absolute scale by the measured O 1s at 539.9 eV in H₂O (as given in Huang, J. Chem. Theory Comput., 20, 7990, 2024). A shift uses no measured value. The valence edge of Si₀.₇₅Ge₀.₂₅ is its bulk's, at the layer's middle in the clean stack, in each functional's own bands, and a crystal's includes spin–orbit coupling. Its distance from this cell's last filled level is our DFT code's, with r²SCAN's for PBEsol. A measurement from the Fermi level is higher by that level's height over the edge. Against measurements, this study's HSE06 values (r²SCAN's at metals) were off on average by 0.32 eV (28.4%) in 55 shifts of atoms at interfaces or defects (with the right sign in 50 of the 51 of 0.3 eV or more), 0.33 eV (12.1%) in 16 shifts between layers (with the right sign in 16 of the 16 of 0.3 eV or more) and 0.42 eV (42% of a typical shift of 1 eV) in 38 lines counted from another element's or from a metal's Fermi level. Our marks are 25% with nine right signs in ten for each of the first two groups, and 0.5 eV for the third. By those, the first misses. Without GeO₂'s values, whose miss led us to change Ge's PAW file, the first group was 0.29 eV (26.6%) off, and the first misses. 49 more measured values have no calculated one. A measured peak's assignment to a bonding is itself often inferred, and some were measured on another shell, as Ga's and Ge's 3d. Of the shifts in the first two groups, O's 12 were 0.50 eV (32.1%) off. As a test of the frozen core, HSE06's shifts between gas molecules were set against all-electron ΔSCF in PySCF: O 1s was, on average over 15 shifts, 0.02 eV (1%) off. Each value is one atom's, in one small model, and atoms of one bonding differ by a few tenths of an eV in a glass. The core is frozen but for the hole."}, {"for": ["50%: a dangling bond on Ge, backed by two Si and one Ge (built at H107), 1.0 Å into the Si₀.₅Ge₀.₅ from interface 1: O195, 3.0 Å from the defect's centre, with bonds to two Si"], "about": "XPS binding energies by ΔSCF in VASP 6.6.1, with plane waves to 420 eV and PAW potentials, in the screened hybrid HSE06, the meta-GGA r²SCAN and the GGA PBEsol, each self-consistent. A binding energy is the total energy with one core electron taken from one atom, less the ground state's, with the atoms held. The valence electrons relax about the hole. The hole is spherical and has no spin, and the other core electrons are frozen, so there are no multiplets, spin–orbit splittings, satellites or widths. The structures were relaxed beforehand in our DFT code's HSE06. The runs have the one k-point (¼, ¼, ¼). The electron leaves the cell, and the hole's periodic images are removed by this study's own solution of Komsa and Pasquarello's model, with the layers' calculated optical permittivities. That leaves a lone hole at its nearest interface, with the thick layer on each side going on for ever, and with any layer of under 8.5 Å between them as it is. No layer has free carriers. The defect has the lowest form that a search found near its site, from starts that were built by rule or proposed by learned potentials. It's named as it was built, and its bonds show what it became. Only a few of the added and near atoms have a hole. Most near ones were picked for a bond to an added atom or for the largest change of their potential in our DFT code, so they aren't typical. Each charge has the spin that a search for lower electronic states found in our DFT code, and keeps it with the hole. Of the charges that stayed at the defect, those given are up to three that HSE06 has lowest as the Fermi level crosses the gap of Si₀.₅Ge₀.₅, with the one at its top, and the neutral one of a bare O vacancy. None under −4 was tried, and those over +4 only for some impurities and added protons. The defect's own images are removed by that model too, with static permittivities, and its cell is lined up with the clean stack at the far atoms. Each binding energy is calculated as a difference from the same line in a gas, and put on an absolute scale by the measured O 1s at 539.9 eV in H₂O (as given in Huang, J. Chem. Theory Comput., 20, 7990, 2024). A shift uses no measured value. The valence edge of Si₀.₅Ge₀.₅ is its bulk's, at the layer's middle in the clean stack, in each functional's own bands, and a crystal's includes spin–orbit coupling. Its distance from this cell's last filled level is our DFT code's, with r²SCAN's for PBEsol. A measurement from the Fermi level is higher by that level's height over the edge. Against measurements, this study's HSE06 values (r²SCAN's at metals) were off on average by 0.32 eV (28.4%) in 55 shifts of atoms at interfaces or defects (with the right sign in 50 of the 51 of 0.3 eV or more), 0.33 eV (12.1%) in 16 shifts between layers (with the right sign in 16 of the 16 of 0.3 eV or more) and 0.42 eV (42% of a typical shift of 1 eV) in 38 lines counted from another element's or from a metal's Fermi level. Our marks are 25% with nine right signs in ten for each of the first two groups, and 0.5 eV for the third. By those, the first misses. Without GeO₂'s values, whose miss led us to change Ge's PAW file, the first group was 0.29 eV (26.6%) off, and the first misses. 49 more measured values have no calculated one. A measured peak's assignment to a bonding is itself often inferred, and some were measured on another shell, as Ga's and Ge's 3d. Of the shifts in the first two groups, O's 12 were 0.50 eV (32.1%) off. As a test of the frozen core, HSE06's shifts between gas molecules were set against all-electron ΔSCF in PySCF: O 1s was, on average over 15 shifts, 0.02 eV (1%) off. Each value is one atom's, in one small model, and atoms of one bonding differ by a few tenths of an eV in a glass. The core is frozen but for the hole."}, {"for": ["75%: a dangling bond on Ge, backed by two Si and one Ge (built at H107), 0.9 Å into the Si₀.₂₅Ge₀.₇₅ from interface 1: O195, 3.1 Å from the defect's centre, with bonds to two Si"], "about": "XPS binding energies by ΔSCF in VASP 6.6.1, with plane waves to 420 eV and PAW potentials, in the screened hybrid HSE06, the meta-GGA r²SCAN and the GGA PBEsol, each self-consistent. A binding energy is the total energy with one core electron taken from one atom, less the ground state's, with the atoms held. The valence electrons relax about the hole. The hole is spherical and has no spin, and the other core electrons are frozen, so there are no multiplets, spin–orbit splittings, satellites or widths. The structures were relaxed beforehand in our DFT code's HSE06. The runs have the one k-point (¼, ¼, ¼). The electron leaves the cell, and the hole's periodic images are removed by this study's own solution of Komsa and Pasquarello's model, with the layers' calculated optical permittivities. That leaves a lone hole at its nearest interface, with the thick layer on each side going on for ever, and with any layer of under 8.5 Å between them as it is. No layer has free carriers. The defect has the lowest form that a search found near its site, from starts that were built by rule or proposed by learned potentials. It's named as it was built, and its bonds show what it became. Only a few of the added and near atoms have a hole. Most near ones were picked for a bond to an added atom or for the largest change of their potential in our DFT code, so they aren't typical. Each charge has the spin that a search for lower electronic states found in our DFT code, and keeps it with the hole. Of the charges that stayed at the defect, those given are up to three that HSE06 has lowest as the Fermi level crosses the gap of Si₀.₂₅Ge₀.₇₅, with the one at its top, and the neutral one of a bare O vacancy. None under −4 was tried, and those over +4 only for some impurities and added protons. The defect's own images are removed by that model too, with static permittivities, and its cell is lined up with the clean stack at the far atoms. Each binding energy is calculated as a difference from the same line in a gas, and put on an absolute scale by the measured O 1s at 539.9 eV in H₂O (as given in Huang, J. Chem. Theory Comput., 20, 7990, 2024). A shift uses no measured value. The valence edge of Si₀.₂₅Ge₀.₇₅ is its bulk's, at the layer's middle in the clean stack, in each functional's own bands, and a crystal's includes spin–orbit coupling. Its distance from this cell's last filled level is our DFT code's, with r²SCAN's for PBEsol. A measurement from the Fermi level is higher by that level's height over the edge. Against measurements, this study's HSE06 values (r²SCAN's at metals) were off on average by 0.32 eV (28.4%) in 55 shifts of atoms at interfaces or defects (with the right sign in 50 of the 51 of 0.3 eV or more), 0.33 eV (12.1%) in 16 shifts between layers (with the right sign in 16 of the 16 of 0.3 eV or more) and 0.42 eV (42% of a typical shift of 1 eV) in 38 lines counted from another element's or from a metal's Fermi level. Our marks are 25% with nine right signs in ten for each of the first two groups, and 0.5 eV for the third. By those, the first misses. Without GeO₂'s values, whose miss led us to change Ge's PAW file, the first group was 0.29 eV (26.6%) off, and the first misses. 49 more measured values have no calculated one. A measured peak's assignment to a bonding is itself often inferred, and some were measured on another shell, as Ga's and Ge's 3d. Of the shifts in the first two groups, O's 12 were 0.50 eV (32.1%) off. As a test of the frozen core, HSE06's shifts between gas molecules were set against all-electron ΔSCF in PySCF: O 1s was, on average over 15 shifts, 0.02 eV (1%) off. Each value is one atom's, in one small model, and atoms of one bonding differ by a few tenths of an eV in a glass. The core is frozen but for the hole."}], "members": [{"member": "25%: a dangling bond on Ge, backed by two Si and one Ge (built at H107), 1.0 Å into the Si₀.₇₅Ge₀.₂₅ from interface 1: O195, 3.0 Å from the defect's centre, with bonds to two Si", "HSE06": -0.61, "r²SCAN": -0.59, "PBEsol": -0.5}, {"member": "50%: a dangling bond on Ge, backed by two Si and one Ge (built at H107), 1.0 Å into the Si₀.₅Ge₀.₅ from interface 1: O195, 3.0 Å from the defect's centre, with bonds to two Si", "HSE06": -0.59, "r²SCAN": -0.56, "PBEsol": -0.48}, {"member": "75%: a dangling bond on Ge, backed by two Si and one Ge (built at H107), 0.9 Å into the Si₀.₂₅Ge₀.₇₅ from interface 1: O195, 3.1 Å from the defect's centre, with bonds to two Si", "HSE06": -0.57, "r²SCAN": -0.55, "PBEsol": -0.47}], "agreement": {"margin": 0.1, "all methods": {"on_each_member's_sign": {"agree": 3, "disagree": 0}, "on_each_pair's_order": {"agree": 0, "disagree": 0, "too_close_to_tell": 3}}, "r²SCAN against HSE06": {"on_each_member's_sign": {"agree": 3, "disagree": 0}, "on_each_pair's_order": {"agree": 0, "disagree": 0, "too_close_to_tell": 3}, "mean_difference": 0.0233, "mean_absolute_difference_as_percent_of_the_mean_size": 4.0, "mean_absolute_difference_in_changes_between_members_as_percent_of_their_mean_size": null}, "PBEsol against HSE06": {"on_each_member's_sign": {"agree": 3, "disagree": 0}, "on_each_pair's_order": {"agree": 0, "disagree": 0, "too_close_to_tell": 3}, "mean_difference": 0.107, "mean_absolute_difference_as_percent_of_the_mean_size": 18.1, "mean_absolute_difference_in_changes_between_members_as_percent_of_their_mean_size": null}}}, {"quantity": "the change that the defect makes in an atom's O 1s binding energy, in eV, with the defect in charge 0", "methods_and_checks": [{"for": ["25%: a dangling bond on Ge, backed by two Si and one Ge (built at H107), 1.4 Å into the Si₀.₇₅Ge₀.₂₅ from interface 1: O195, 3.0 Å from the defect's centre, with bonds to two Si"], "about": "XPS binding energies by ΔSCF in VASP 6.6.1, with plane waves to 420 eV and PAW potentials, in the screened hybrid HSE06, the meta-GGA r²SCAN and the GGA PBEsol, each self-consistent. A binding energy is the total energy with one core electron taken from one atom, less the ground state's, with the atoms held. The valence electrons relax about the hole. The hole is spherical and has no spin, and the other core electrons are frozen, so there are no multiplets, spin–orbit splittings, satellites or widths. The structures were relaxed beforehand in our DFT code's HSE06. The runs have the one k-point (¼, ¼, ¼). The electron leaves the cell, and the hole's periodic images are removed by this study's own solution of Komsa and Pasquarello's model, with the layers' calculated optical permittivities. That leaves a lone hole at its nearest interface, with the thick layer on each side going on for ever, and with any layer of under 8.5 Å between them as it is. No layer has free carriers. The defect has the lowest form that a search found near its site, from starts that were built by rule or proposed by learned potentials. It's named as it was built, and its bonds show what it became. Only a few of the added and near atoms have a hole. Most near ones were picked for a bond to an added atom or for the largest change of their potential in our DFT code, so they aren't typical. Each charge has the spin that a search for lower electronic states found in our DFT code, and keeps it with the hole. Of the charges that stayed at the defect, those given are up to three that HSE06 has lowest as the Fermi level crosses the gap of Si₀.₇₅Ge₀.₂₅, with the one at its top, and the neutral one of a bare O vacancy. None under −4 was tried, and those over +4 only for some impurities and added protons. The defect's own images are removed by that model too, with static permittivities, and its cell is lined up with the clean stack at the far atoms. Each binding energy is calculated as a difference from the same line in a gas, and put on an absolute scale by the measured O 1s at 539.9 eV in H₂O (as given in Huang, J. Chem. Theory Comput., 20, 7990, 2024). A shift uses no measured value. The valence edge of Si₀.₇₅Ge₀.₂₅ is its bulk's, at the layer's middle in the clean stack, in each functional's own bands, and a crystal's includes spin–orbit coupling. Its distance from this cell's last filled level is our DFT code's, with r²SCAN's for PBEsol. A measurement from the Fermi level is higher by that level's height over the edge. Against measurements, this study's HSE06 values (r²SCAN's at metals) were off on average by 0.32 eV (28.4%) in 55 shifts of atoms at interfaces or defects (with the right sign in 50 of the 51 of 0.3 eV or more), 0.33 eV (12.1%) in 16 shifts between layers (with the right sign in 16 of the 16 of 0.3 eV or more) and 0.42 eV (42% of a typical shift of 1 eV) in 38 lines counted from another element's or from a metal's Fermi level. Our marks are 25% with nine right signs in ten for each of the first two groups, and 0.5 eV for the third. By those, the first misses. Without GeO₂'s values, whose miss led us to change Ge's PAW file, the first group was 0.29 eV (26.6%) off, and the first misses. 49 more measured values have no calculated one. A measured peak's assignment to a bonding is itself often inferred, and some were measured on another shell, as Ga's and Ge's 3d. Of the shifts in the first two groups, O's 12 were 0.50 eV (32.1%) off. As a test of the frozen core, HSE06's shifts between gas molecules were set against all-electron ΔSCF in PySCF: O 1s was, on average over 15 shifts, 0.02 eV (1%) off. Each value is one atom's, in one small model, and atoms of one bonding differ by a few tenths of an eV in a glass. The core is frozen but for the hole."}, {"for": ["50%: a dangling bond on Ge, backed by two Si and one Ge (built at H107), 1.4 Å into the Si₀.₅Ge₀.₅ from interface 1: O195, 3.1 Å from the defect's centre, with bonds to two Si"], "about": "XPS binding energies by ΔSCF in VASP 6.6.1, with plane waves to 420 eV and PAW potentials, in the screened hybrid HSE06, the meta-GGA r²SCAN and the GGA PBEsol, each self-consistent. A binding energy is the total energy with one core electron taken from one atom, less the ground state's, with the atoms held. The valence electrons relax about the hole. The hole is spherical and has no spin, and the other core electrons are frozen, so there are no multiplets, spin–orbit splittings, satellites or widths. The structures were relaxed beforehand in our DFT code's HSE06. The runs have the one k-point (¼, ¼, ¼). The electron leaves the cell, and the hole's periodic images are removed by this study's own solution of Komsa and Pasquarello's model, with the layers' calculated optical permittivities. That leaves a lone hole at its nearest interface, with the thick layer on each side going on for ever, and with any layer of under 8.5 Å between them as it is. No layer has free carriers. The defect has the lowest form that a search found near its site, from starts that were built by rule or proposed by learned potentials. It's named as it was built, and its bonds show what it became. Only a few of the added and near atoms have a hole. Most near ones were picked for a bond to an added atom or for the largest change of their potential in our DFT code, so they aren't typical. Each charge has the spin that a search for lower electronic states found in our DFT code, and keeps it with the hole. Of the charges that stayed at the defect, those given are up to three that HSE06 has lowest as the Fermi level crosses the gap of Si₀.₅Ge₀.₅, with the one at its top, and the neutral one of a bare O vacancy. None under −4 was tried, and those over +4 only for some impurities and added protons. The defect's own images are removed by that model too, with static permittivities, and its cell is lined up with the clean stack at the far atoms. Each binding energy is calculated as a difference from the same line in a gas, and put on an absolute scale by the measured O 1s at 539.9 eV in H₂O (as given in Huang, J. Chem. Theory Comput., 20, 7990, 2024). A shift uses no measured value. The valence edge of Si₀.₅Ge₀.₅ is its bulk's, at the layer's middle in the clean stack, in each functional's own bands, and a crystal's includes spin–orbit coupling. Its distance from this cell's last filled level is our DFT code's, with r²SCAN's for PBEsol. A measurement from the Fermi level is higher by that level's height over the edge. Against measurements, this study's HSE06 values (r²SCAN's at metals) were off on average by 0.32 eV (28.4%) in 55 shifts of atoms at interfaces or defects (with the right sign in 50 of the 51 of 0.3 eV or more), 0.33 eV (12.1%) in 16 shifts between layers (with the right sign in 16 of the 16 of 0.3 eV or more) and 0.42 eV (42% of a typical shift of 1 eV) in 38 lines counted from another element's or from a metal's Fermi level. Our marks are 25% with nine right signs in ten for each of the first two groups, and 0.5 eV for the third. By those, the first misses. Without GeO₂'s values, whose miss led us to change Ge's PAW file, the first group was 0.29 eV (26.6%) off, and the first misses. 49 more measured values have no calculated one. A measured peak's assignment to a bonding is itself often inferred, and some were measured on another shell, as Ga's and Ge's 3d. Of the shifts in the first two groups, O's 12 were 0.50 eV (32.1%) off. As a test of the frozen core, HSE06's shifts between gas molecules were set against all-electron ΔSCF in PySCF: O 1s was, on average over 15 shifts, 0.02 eV (1%) off. Each value is one atom's, in one small model, and atoms of one bonding differ by a few tenths of an eV in a glass. The core is frozen but for the hole."}, {"for": ["75%: a dangling bond on Ge, backed by two Si and one Ge (built at H107), 1.4 Å into the Si₀.₂₅Ge₀.₇₅ from interface 1: O195, 3.1 Å from the defect's centre, with bonds to two Si"], "about": "XPS binding energies by ΔSCF in VASP 6.6.1, with plane waves to 420 eV and PAW potentials, in the screened hybrid HSE06, the meta-GGA r²SCAN and the GGA PBEsol, each self-consistent. A binding energy is the total energy with one core electron taken from one atom, less the ground state's, with the atoms held. The valence electrons relax about the hole. The hole is spherical and has no spin, and the other core electrons are frozen, so there are no multiplets, spin–orbit splittings, satellites or widths. The structures were relaxed beforehand in our DFT code's HSE06. The runs have the one k-point (¼, ¼, ¼). The electron leaves the cell, and the hole's periodic images are removed by this study's own solution of Komsa and Pasquarello's model, with the layers' calculated optical permittivities. That leaves a lone hole at its nearest interface, with the thick layer on each side going on for ever, and with any layer of under 8.5 Å between them as it is. No layer has free carriers. The defect has the lowest form that a search found near its site, from starts that were built by rule or proposed by learned potentials. It's named as it was built, and its bonds show what it became. Only a few of the added and near atoms have a hole. Most near ones were picked for a bond to an added atom or for the largest change of their potential in our DFT code, so they aren't typical. Each charge has the spin that a search for lower electronic states found in our DFT code, and keeps it with the hole. Of the charges that stayed at the defect, those given are up to three that HSE06 has lowest as the Fermi level crosses the gap of Si₀.₂₅Ge₀.₇₅, with the one at its top, and the neutral one of a bare O vacancy. None under −4 was tried, and those over +4 only for some impurities and added protons. The defect's own images are removed by that model too, with static permittivities, and its cell is lined up with the clean stack at the far atoms. Each binding energy is calculated as a difference from the same line in a gas, and put on an absolute scale by the measured O 1s at 539.9 eV in H₂O (as given in Huang, J. Chem. Theory Comput., 20, 7990, 2024). A shift uses no measured value. The valence edge of Si₀.₂₅Ge₀.₇₅ is its bulk's, at the layer's middle in the clean stack, in each functional's own bands, and a crystal's includes spin–orbit coupling. Its distance from this cell's last filled level is our DFT code's, with r²SCAN's for PBEsol. A measurement from the Fermi level is higher by that level's height over the edge. Against measurements, this study's HSE06 values (r²SCAN's at metals) were off on average by 0.32 eV (28.4%) in 55 shifts of atoms at interfaces or defects (with the right sign in 50 of the 51 of 0.3 eV or more), 0.33 eV (12.1%) in 16 shifts between layers (with the right sign in 16 of the 16 of 0.3 eV or more) and 0.42 eV (42% of a typical shift of 1 eV) in 38 lines counted from another element's or from a metal's Fermi level. Our marks are 25% with nine right signs in ten for each of the first two groups, and 0.5 eV for the third. By those, the first misses. Without GeO₂'s values, whose miss led us to change Ge's PAW file, the first group was 0.29 eV (26.6%) off, and the first misses. 49 more measured values have no calculated one. A measured peak's assignment to a bonding is itself often inferred, and some were measured on another shell, as Ga's and Ge's 3d. Of the shifts in the first two groups, O's 12 were 0.50 eV (32.1%) off. As a test of the frozen core, HSE06's shifts between gas molecules were set against all-electron ΔSCF in PySCF: O 1s was, on average over 15 shifts, 0.02 eV (1%) off. Each value is one atom's, in one small model, and atoms of one bonding differ by a few tenths of an eV in a glass. The core is frozen but for the hole."}], "members": [{"member": "25%: a dangling bond on Ge, backed by two Si and one Ge (built at H107), 1.4 Å into the Si₀.₇₅Ge₀.₂₅ from interface 1: O195, 3.0 Å from the defect's centre, with bonds to two Si", "HSE06": -0.03, "r²SCAN": -0.03, "PBEsol": -0.03}, {"member": "50%: a dangling bond on Ge, backed by two Si and one Ge (built at H107), 1.4 Å into the Si₀.₅Ge₀.₅ from interface 1: O195, 3.1 Å from the defect's centre, with bonds to two Si", "HSE06": -0.03, "r²SCAN": -0.04, "PBEsol": -0.04}, {"member": "75%: a dangling bond on Ge, backed by two Si and one Ge (built at H107), 1.4 Å into the Si₀.₂₅Ge₀.₇₅ from interface 1: O195, 3.1 Å from the defect's centre, with bonds to two Si", "HSE06": -0.04, "r²SCAN": -0.05, "PBEsol": -0.05}], "agreement": {"margin": 0.1, "all methods": {"on_each_member's_sign": {"agree": 0, "disagree": 0, "too_close_to_tell": 3}, "on_each_pair's_order": {"agree": 0, "disagree": 0, "too_close_to_tell": 3}}, "r²SCAN against HSE06": {"on_each_member's_sign": {"agree": 0, "disagree": 0, "too_close_to_tell": 3}, "on_each_pair's_order": {"agree": 0, "disagree": 0, "too_close_to_tell": 3}, "mean_difference": -0.00667, "mean_absolute_difference_as_percent_of_the_mean_size": null, "mean_absolute_difference_in_changes_between_members_as_percent_of_their_mean_size": null}, "PBEsol against HSE06": {"on_each_member's_sign": {"agree": 0, "disagree": 0, "too_close_to_tell": 3}, "on_each_pair's_order": {"agree": 0, "disagree": 0, "too_close_to_tell": 3}, "mean_difference": -0.00667, "mean_absolute_difference_as_percent_of_the_mean_size": null, "mean_absolute_difference_in_changes_between_members_as_percent_of_their_mean_size": null}}}, {"quantity": "the change that the defect makes in an atom's O 1s binding energy, in eV, with the defect in charge +1", "methods_and_checks": [{"for": ["25%: a dangling bond on Ge, backed by two Si and one Ge (built at H107), 1.8 Å into the Si₀.₇₅Ge₀.₂₅ from interface 1: O195, 3.1 Å from the defect's centre, with bonds to two Si"], "about": "XPS binding energies by ΔSCF in VASP 6.6.1, with plane waves to 420 eV and PAW potentials, in the screened hybrid HSE06, the meta-GGA r²SCAN and the GGA PBEsol, each self-consistent. A binding energy is the total energy with one core electron taken from one atom, less the ground state's, with the atoms held. The valence electrons relax about the hole. The hole is spherical and has no spin, and the other core electrons are frozen, so there are no multiplets, spin–orbit splittings, satellites or widths. The structures were relaxed beforehand in our DFT code's HSE06. The runs have the one k-point (¼, ¼, ¼). The electron leaves the cell, and the hole's periodic images are removed by this study's own solution of Komsa and Pasquarello's model, with the layers' calculated optical permittivities. That leaves a lone hole at its nearest interface, with the thick layer on each side going on for ever, and with any layer of under 8.5 Å between them as it is. No layer has free carriers. The defect has the lowest form that a search found near its site, from starts that were built by rule or proposed by learned potentials. It's named as it was built, and its bonds show what it became. Only a few of the added and near atoms have a hole. Most near ones were picked for a bond to an added atom or for the largest change of their potential in our DFT code, so they aren't typical. Each charge has the spin that a search for lower electronic states found in our DFT code, and keeps it with the hole. Of the charges that stayed at the defect, those given are up to three that HSE06 has lowest as the Fermi level crosses the gap of Si₀.₇₅Ge₀.₂₅, with the one at its top, and the neutral one of a bare O vacancy. None under −4 was tried, and those over +4 only for some impurities and added protons. The defect's own images are removed by that model too, with static permittivities, and its cell is lined up with the clean stack at the far atoms. Each binding energy is calculated as a difference from the same line in a gas, and put on an absolute scale by the measured O 1s at 539.9 eV in H₂O (as given in Huang, J. Chem. Theory Comput., 20, 7990, 2024). A shift uses no measured value. The valence edge of Si₀.₇₅Ge₀.₂₅ is its bulk's, at the layer's middle in the clean stack, in each functional's own bands, and a crystal's includes spin–orbit coupling. Its distance from this cell's last filled level is our DFT code's, with r²SCAN's for PBEsol. A measurement from the Fermi level is higher by that level's height over the edge. Against measurements, this study's HSE06 values (r²SCAN's at metals) were off on average by 0.32 eV (28.4%) in 55 shifts of atoms at interfaces or defects (with the right sign in 50 of the 51 of 0.3 eV or more), 0.33 eV (12.1%) in 16 shifts between layers (with the right sign in 16 of the 16 of 0.3 eV or more) and 0.42 eV (42% of a typical shift of 1 eV) in 38 lines counted from another element's or from a metal's Fermi level. Our marks are 25% with nine right signs in ten for each of the first two groups, and 0.5 eV for the third. By those, the first misses. Without GeO₂'s values, whose miss led us to change Ge's PAW file, the first group was 0.29 eV (26.6%) off, and the first misses. 49 more measured values have no calculated one. A measured peak's assignment to a bonding is itself often inferred, and some were measured on another shell, as Ga's and Ge's 3d. Of the shifts in the first two groups, O's 12 were 0.50 eV (32.1%) off. As a test of the frozen core, HSE06's shifts between gas molecules were set against all-electron ΔSCF in PySCF: O 1s was, on average over 15 shifts, 0.02 eV (1%) off. Each value is one atom's, in one small model, and atoms of one bonding differ by a few tenths of an eV in a glass. The core is frozen but for the hole."}, {"for": ["50%: a dangling bond on Ge, backed by two Si and one Ge (built at H107), 1.7 Å into the Si₀.₅Ge₀.₅ from interface 1: O195, 3.1 Å from the defect's centre, with bonds to two Si"], "about": "XPS binding energies by ΔSCF in VASP 6.6.1, with plane waves to 420 eV and PAW potentials, in the screened hybrid HSE06, the meta-GGA r²SCAN and the GGA PBEsol, each self-consistent. A binding energy is the total energy with one core electron taken from one atom, less the ground state's, with the atoms held. The valence electrons relax about the hole. The hole is spherical and has no spin, and the other core electrons are frozen, so there are no multiplets, spin–orbit splittings, satellites or widths. The structures were relaxed beforehand in our DFT code's HSE06. The runs have the one k-point (¼, ¼, ¼). The electron leaves the cell, and the hole's periodic images are removed by this study's own solution of Komsa and Pasquarello's model, with the layers' calculated optical permittivities. That leaves a lone hole at its nearest interface, with the thick layer on each side going on for ever, and with any layer of under 8.5 Å between them as it is. No layer has free carriers. The defect has the lowest form that a search found near its site, from starts that were built by rule or proposed by learned potentials. It's named as it was built, and its bonds show what it became. Only a few of the added and near atoms have a hole. Most near ones were picked for a bond to an added atom or for the largest change of their potential in our DFT code, so they aren't typical. Each charge has the spin that a search for lower electronic states found in our DFT code, and keeps it with the hole. Of the charges that stayed at the defect, those given are up to three that HSE06 has lowest as the Fermi level crosses the gap of Si₀.₅Ge₀.₅, with the one at its top, and the neutral one of a bare O vacancy. None under −4 was tried, and those over +4 only for some impurities and added protons. The defect's own images are removed by that model too, with static permittivities, and its cell is lined up with the clean stack at the far atoms. Each binding energy is calculated as a difference from the same line in a gas, and put on an absolute scale by the measured O 1s at 539.9 eV in H₂O (as given in Huang, J. Chem. Theory Comput., 20, 7990, 2024). A shift uses no measured value. The valence edge of Si₀.₅Ge₀.₅ is its bulk's, at the layer's middle in the clean stack, in each functional's own bands, and a crystal's includes spin–orbit coupling. Its distance from this cell's last filled level is our DFT code's, with r²SCAN's for PBEsol. A measurement from the Fermi level is higher by that level's height over the edge. Against measurements, this study's HSE06 values (r²SCAN's at metals) were off on average by 0.32 eV (28.4%) in 55 shifts of atoms at interfaces or defects (with the right sign in 50 of the 51 of 0.3 eV or more), 0.33 eV (12.1%) in 16 shifts between layers (with the right sign in 16 of the 16 of 0.3 eV or more) and 0.42 eV (42% of a typical shift of 1 eV) in 38 lines counted from another element's or from a metal's Fermi level. Our marks are 25% with nine right signs in ten for each of the first two groups, and 0.5 eV for the third. By those, the first misses. Without GeO₂'s values, whose miss led us to change Ge's PAW file, the first group was 0.29 eV (26.6%) off, and the first misses. 49 more measured values have no calculated one. A measured peak's assignment to a bonding is itself often inferred, and some were measured on another shell, as Ga's and Ge's 3d. Of the shifts in the first two groups, O's 12 were 0.50 eV (32.1%) off. As a test of the frozen core, HSE06's shifts between gas molecules were set against all-electron ΔSCF in PySCF: O 1s was, on average over 15 shifts, 0.02 eV (1%) off. Each value is one atom's, in one small model, and atoms of one bonding differ by a few tenths of an eV in a glass. The core is frozen but for the hole."}], "members": [{"member": "25%: a dangling bond on Ge, backed by two Si and one Ge (built at H107), 1.8 Å into the Si₀.₇₅Ge₀.₂₅ from interface 1: O195, 3.1 Å from the defect's centre, with bonds to two Si", "HSE06": 0.52}, {"member": "50%: a dangling bond on Ge, backed by two Si and one Ge (built at H107), 1.7 Å into the Si₀.₅Ge₀.₅ from interface 1: O195, 3.1 Å from the defect's centre, with bonds to two Si", "HSE06": 0.48, "r²SCAN": 0.45, "PBEsol": 0.38}]}]}